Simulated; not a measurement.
{"formula": "La2GaGe2", "space_group": "C2/m", "property": "optical response and colour of a metal", "method": {"name": "r²SCAN", "program": "dft", "known_error": "In our tests on 21 metals, its reflectance near 633 nm missed the measured one by 4 percentage points in the median, but by 19 to 28 in copper, TiN and AuAl₂, and in an earlier test by 38 in VN."}, "notes": ["The spectrum is that of independent particles, without local fields or spin–orbit coupling. The free electrons' damping isn't calculated, but taken as 0.1 eV. The transitions between bands are smeared by 0.1 eV, and their lifetimes, which would smooth peaks and dips, are left out.", "A reflectance is a flat surface's at normal incidence, and the colour is that of its mirror reflection in daylight. They and ε are means over polarisations. The film is free-standing and has that mean ε, and the sunlight is AM1.5G. The sphere is far smaller than the wavelength, and a value for a range is a mean over photon energy.", "r²SCAN misplaces the f levels of La, so the transitions from or to them are unreliable.", "The lowest plasmon is taken as the first energy at which ε₁ rises through zero with an ε₂ under 2, or under 5 if that zero is sharp. The strongest peak of energy loss can lie far higher. Over 8 eV ε₁ often grazes zero, so the plasmon can be many eV wide, and another zero could have counted. Its energy hasn't been tested against measurement."], "values": {"unscreened_plasma_energy_of_free_electrons_eV": 1.92, "least_unscreened_plasma_energy_over_polarisations_eV": 1.73, "polarisation_of_plasmon_and_onset": "in the direction in which the crystal conducts best", "lowest_plasmon_eV": 13.31, "interband_onset_eV": null, "reflectance_percent": {"450 nm": 48, "550 nm": 50, "633 nm": 48, "650 nm": 48}, "permittivity_at_633_nm": {"ε1": 8.4, "ε2": 19}, "interband_ε2": {"0.5 eV": 37, "0.75 eV": 29, "1 eV": 23, "1.25 eV": 24, "1.5 eV": 20, "2 eV": 19, "3 eV": 16, "5 eV": 9.1}, "colour_CIELAB": {"L*": 75, "a*": -1, "b*": 1, "C*": 1}, "sunlight_absorbed_by_an_opaque_piece_percent": 50, "daylight_through_a_10_nm_film_percent": 23, "width_of_hyperbolic_range_eV": 0.0, "absorption_of_a_small_sphere_in_water_um2_per_um3": {"400 to 700 nm": 13, "700 to 1350 nm": 5.2}, "mean_interband_ε2_from_800_to_2500_nm": 26}, "structure": {"cell": {"a": 11.497, "b": 4.289, "c": 11.003, "beta": 111.1}, "sites": [["La", "4i", 0.0897, 0, 0.4101], ["La", "4i", 0.2982, 0, 0.8538], ["Ga", "4i", 0.4562, 0, 0.2046], ["Ge", "4i", 0.0612, 0, 0.9269], ["Ge", "4i", 0.3406, 0, 0.3578]], "relaxed_in": "r²SCAN", "starting_structure": "a calculated one from the Alexandria database"}, "ground_state": {"method": "r²SCAN", "program": "dft", "energy_above_hull_meV_per_atom": 17, "magnetic_order": "none"}, "notes_on_the_results": {"notes": ["The free electrons' plasma energy is 1.92 eV (2.1 at 25° from c, 1.9 at 46° from a and 1.7 along b). The plasmon is given for light polarised in the direction in which the crystal conducts best. That polarisation's ε₁ first rises through zero at 0.33 eV, but with an ε₂ of 54 that is too damped to count as a plasmon. The lowest zero that is sharp, or has little loss, is the plasmon at 13.31 eV.", "For light polarised in the direction in which the crystal conducts best, the ε₂ of the transitions between bands is already over 1 at 0.3 eV, the lowest energy that is looked at, so no onset is given. A clear window, in which it stays under 1 just above the plasmon, is looked for only where the plasmon lies under 5 eV.", "At 633 nm, depending on the polarisation, the reflectance runs from 45 to 52%, a contrast of 7 points.", "The absorption of a small sphere of it in water has no strong, clear peak between 0.5 and 5 eV, but rises to 58 μm² per μm³ by 5 eV. The sphere's plasmon needs ε₁ near −3.5 and a small ε₂.", "From 2.97 eV to 4.72 eV, ε₁ is negative for one polarisation and positive for another, and that is the widest of several such stretches. But to count as hyperbolic it has to be larger in size than ε₂ in both, and no such range is 0.05 eV wide. Within that stretch it comes nearest at 3.84 eV, where ε is −4.1 + 15i at 19° from c and 2.6 + 11i at 40° from a."]}, "run_times": {"this_property": ["r²SCAN single point with independent-particle optics (10 atoms, 240 k-points, 119 empty bands, k·p interpolation between the k-points): 21 min on 16 vCPUs (AMD EPYC)."]}}